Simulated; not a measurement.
{"formula": "La2Pd5Zn4", "space_group": "Fmmm", "property": "relaxed structure and formation energy", "method": {"name": "r²SCAN", "program": "dft", "known_error": "On alloys and other crystals with few anions or none in our tests, it missed measured formation enthalpies by 0.05 eV per atom and volumes by 1.5% on average. Its competing phases and elements may have used any of our builds. Put on one zero, their energies agreed within 0.13 meV per atom in nine of ten, but about one magnetic run in fifty ended in another state."}, "notes": ["A learned potential took the relaxation's first steps, and DFT finished it. No distortion of lower symmetry was looked for, except any that an order of spins or orbitals brings, so the crystal may be unstable against one.", "The hull is built from a list of measured and predicted phases of these elements, in the same method. Most of those were relaxed by a learned potential and then loosely by DFT, which in a few left the potential's cell as it was.", "In our tests the cohesive energies of 22 transition metals missed by 0.4 eV per atom on average, and a compound carries its elements' errors in proportion.", "The states at the Fermi level are averaged over about 0.1 eV.", "A label such as Pd1 counts that element's sites, in the structure's order.", "The formation energy is relative to double hcp La, fcc Pd (ferromagnetic in r²SCAN, unlike the real metal; the moments lower that metal by about 10 meV per Pd atom) and hcp Zn.", "Our list of phases has no other structure of this formula, so none was compared."], "values": {"formation_energy_eV_per_atom": -0.677, "energy_above_hull_meV_per_atom": 40, "cohesive_energy_eV_per_atom": 3.79, "band_gap_eV": 0.0, "states_at_fermi_level_per_eV_per_atom": 0.41, "unenhanced_sommerfeld_coefficient_mJ_per_K2_per_mol_of_atoms": 0.98, "density_g_per_cm3": 8.52, "volume_Å3_per_atom": 18.99, "magnetic_order": "none", "dimensions_of_bonding": 3, "is_polar": false, "nearest_neighbours_Å": {"Pd–Zn": 2.49, "La–Zn": 3.21}, "neighbours": {"La": "6 Zn (4 at 3.21 and 2 at 3.24 Å), 10 Pd (4 at 3.31, 4 at 3.44 and 2 at 3.52 Å) and 1 La at 4.12 Å [2 more Zn at 3.99 Å]", "Pd1": "4 Zn at 2.49 Å, 4 Pd at 2.75 Å and 4 La at 3.52 Å [icosahedron]", "Pd2": "4 Zn at 2.62 Å, 4 Pd (2 at 2.75 and 2 at 2.85 Å) and 4 La at 3.44 Å", "Pd3": "4 Zn at 2.52 Å, 2 Pd at 2.85 Å and 4 La at 3.31 Å", "Zn": "5 Pd (1 at 2.49, 2 at 2.52 and 2 at 2.62 Å), 1 Zn at 2.94 Å and 3 La (2 at 3.21 and 1 at 3.24 Å)"}, "lowest_mixture_of_other_formulas": [{"formula": "LaPd3Zn2", "space_group": "P6/mmm", "share_of_atoms": 0.503, "formation_energy_eV_per_atom": -0.733, "structure_is_by_analogy": true}, {"formula": "LaPd2Zn3", "space_group": "P6/mmm", "share_of_atoms": 0.336, "formation_energy_eV_per_atom": -0.64, "structure_is_by_analogy": true}, {"formula": "La6Pd13Zn4", "space_group": "Im-3m", "share_of_atoms": 0.161, "formation_energy_eV_per_atom": -0.825, "structure_is_from": "the Materials Project"}], "energy_above_that_mixture_meV_per_atom": 40}, "structure": {"cell": {"a": 5.703, "b": 9.426, "c": 15.54}, "sites": [["La", "8i", 0, 0, 0.3676], ["Pd", "4a", 0, 0, 0], ["Pd", "8e", 0.25, 0.25, 0], ["Pd", "8f", 0.25, 0.25, 0.25], ["Zn", "16m", 0, 0.1562, 0.1292]], "relaxed_in": "r²SCAN", "before_relaxation": {"source": "a calculated one from the Alexandria database", "space_group": "Fmmm", "cell": {"a": 5.745, "b": 9.467, "c": 15.743}, "sites": [["La", "8i", 0, 0, 0.3682], ["Pd", "4a", 0, 0, 0], ["Pd", "8e", 0.25, 0.25, 0], ["Pd", "8f", 0.25, 0.25, 0.25], ["Zn", "16m", 0, 0.1552, 0.1295]]}}, "notes_on_the_results": {"notes": ["No lower state came from starting with parallel or opposed spins."]}, "run_times": {"relaxation_and_ground_state": ["The learned potential PET-MAD, first guess at the structure, which DFT may not use (11 atoms): 22 s on 4 vCPUs (AMD EPYC).", "r²SCAN single point, 9 runs (11 atoms): from 8 s (192 k-points, light settings) to 32 s (448 k-points) on 4 vCPUs (AMD EPYC), summing to 2.5 min.", "r²SCAN single point, 4 runs (22 atoms, 96 k-points, spin-polarised, light settings): 15 to 25 s each on 16 vCPUs (AMD EPYC), summing to 75 s.", "r²SCAN relaxation (11 atoms, 192 k-points, 4 steps): 14 s on 16 vCPUs (AMD EPYC).", "r²SCAN single point with band energies (11 atoms, 245 k-points, bands at 198 k-points): 15 s on 16 vCPUs (AMD EPYC).", "Together these used 39 vCPU-minutes."]}}